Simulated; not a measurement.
{"formula": "Ag2GeS3", "space_group": "Cmc2_1", "property": "an insulator's gap by self-consistent GW, the same whatever the starting functional", "method": {"name": "QSGW, starting from the crystal as relaxed in r²SCAN", "program": "VASP 6.6.1; our DFT code", "as_run": ["QSGW, by VASP on top of our DFT code's G₀W₀, on the structure that r²SCAN relaxed in our DFT code, without spin–orbit coupling or phonons. Starting from HSE06, the levels and orbitals are iterated in both G and the screening."], "by_quantity": ["band gap, least direct gap: QSGW"], "in_general": "Quasiparticle self-consistent GW iterates the levels and orbitals until they reproduce themselves, so it doesn't depend on the starting functional. Its screening lacks the attraction between electrons and holes and is too weak, so its gaps were 0.55 eV wider than measured ones on average over 154 crystals (Großmann and colleagues, 2025). Spin–orbit coupling and phonons, which both narrow gaps, are left out. Our DFT code calculates the first step and VASP the further cycles. Our own scripts extrapolate the first step in plane waves and k-points, add the cycles' change, corrected for their coarse mesh, and interpolate onto denser bands."}, "notes": ["QSGW, by VASP on top of our DFT code's G₀W₀, on the structure that r²SCAN relaxed in our DFT code, without spin–orbit coupling or phonons. Starting from HSE06, the levels and orbitals are iterated in both G and the screening."], "structure": {"cell": {"a": 11.814, "b": 7.04, "c": 6.451}, "sites": [["Ag", "8b", 0.1549, 0.1475, 0], ["Ge", "4a", 0, 0.3407, 0.4713], ["S", "4a", 0, 0.3592, 0.8348], ["S", "8b", 0.1565, 0.1956, 0.3889]], "relaxed_in": "r²SCAN", "starting_structure": "a calculated one from the Materials Project"}, "values": {"band_gap_by_QSGW_in_eV": 2.24, "least_direct_gap_by_QSGW_in_eV": 2.36}, "notes_on_the_results": {"notes": ["Band gap by QSGW: 2.24 eV, indirect, from the zone-boundary point k = (1, 0, 0) to Γ. The least direct gap is 2.36 eV, at Γ. Here k is in the reciprocal axes of the conventional cell.", "Between the two edge states HSE06 gives a gap of 1.65 eV, one step of GW from it gives 1.96 and QSGW gives 2.24."], "on_the_method": {"caveats": ["The numerical error is about ±0.08 eV, its largest part from the first step's extrapolations."], "uncertainty_of_the_calculation": {"band gap": "0.08 eV"}}}, "run_times": {"this_calculation": ["Our DFT code, G₀W₀@HSE06 quasiparticle energies with their ground state (12 atoms, 3×3×3 k-mesh, 679 bands, 100 eV screening cutoff): 51 s on 16 vCPUs (Intel Xeon).", "Our DFT code, G₀W₀@HSE06 quasiparticle energies with their ground state (12 atoms, 64 k-points, 679 bands, 100 eV screening cutoff): 2.1 min on 60 vCPUs (AMD EPYC).", "Our DFT code, G₀W₀@r²SCAN quasiparticle energies with their ground state, 3 runs (12 atoms, 4 k-points): from 18 s (679 bands, 100 eV screening cutoff) to 61 s (1,361 bands, 165 eV screening cutoff) on 4 vCPUs (AMD EPYC), summing to 2.0 min.", "Our DFT code, G₀W₀@r²SCAN quasiparticle energies with their ground state (12 atoms, 4 k-points, 2,624 bands, 260 eV screening cutoff): 65 s on 16 vCPUs (AMD EPYC).", "Our DFT code, r²SCAN single point with band energies (12 atoms, 96 k-points, bands at 18 k-points): 20 s on 4 vCPUs (AMD EPYC)."]}}